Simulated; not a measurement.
{"formula": "SrLaGaO4", "space_group": "I4mm", "property": "point defect", "of": {"defect": "N on O's site", "site": ["O", "4b", 0, 0.5, 0.147]}, "method": {"name": "DD-RSH-CAM supercell at one k-point, with the atoms held where r²SCAN left them after a search in PBEsol, and corrected for its size", "program": "VASP 6.6.1, with our DFT code for the band gap and the permittivities, and pydefect 0.10.1 for the correction", "known_error": "Four deep acceptors' levels were 0.4 to 1.2 eV deeper than measured."}, "notes": ["The remaining notes are on the crystal's structure and ground state.", "The gap in r²SCAN is typically 20 to 30% too narrow, by our tests."], "caution": "Some of these results are doubtful; see the notes after them.", "structure": {"cell": {"a": 3.849, "c": 12.575}, "sites": [["Sr", "2a", 0, 0, 0], ["La", "2a", 0, 0, 0.2836], ["Ga", "2a", 0, 0, 0.6353], ["O", "2a", 0, 0, 0.4739], ["O", "2a", 0, 0, 0.8068], ["O", "4b", 0, 0.5, 0.147]], "relaxed_in": "r²SCAN", "starting_structure": "a calculated one from the Materials Project"}, "values": {"host_band_gap_eV": 5.92, "stable_charges": [3, 2, 1, 0, -1], "further_charges_may_be_stable": true, "transition_levels": [{"charges": "+3/+2", "above_valence_band_eV": 2.13, "below_conduction_band_eV": 3.8}, {"charges": "+2/+1", "above_valence_band_eV": 2.39, "below_conduction_band_eV": 3.54}, {"charges": "+1/0", "above_valence_band_eV": 2.5, "below_conduction_band_eV": 3.42}, {"charges": "0/-1", "above_valence_band_eV": 2.87, "below_conduction_band_eV": 3.06}]}, "ground_state": {"method": "r²SCAN", "program": "our DFT code", "energy_above_hull_meV_per_atom": 0, "magnetic_order": "none"}, "notes_on_the_results": {"notes": ["Charges from +3 to −1 were calculated, in a supercell of 63 atoms whose images lie 10.3 Å apart. There, at one mean-value k-point, away from Γ, VASP relaxed 22 defect structures with PBEsol, and then, with r²SCAN, the best at each charge that the defect held. A relaxation stops, often at its first step in the second functional, once it is predicted to gain under 4 meV more in the first or 8 meV in the second, and that gain is counted. One that runs out of steps may have up to 50 meV left. The size correction (after Kumagai and Oba) uses a static permittivity of 21 to 29 by axis. Of three sites it is on the one that is lowest at a charge of −1, by 0.13 and 0.14 eV in PBEsol. Its other charges were started only there, and on another site its levels may differ.", "VASP then ran DD-RSH-CAM on five of the defect's structures and on the perfect cell, with the atoms held. Those are the states that were stable in r²SCAN or might become so, and the hybrid hasn't tested any other charge. The valence-band top is the perfect cell's highest level, moved by r²SCAN's step from its k-point to the true top, and the gap of 5.9 eV is DD-RSH-CAM's by our DFT code. DD-RSH-CAM's share of exact exchange falls from 100% at short range to 24% at long range, which is the inverse of the crystal's electronic permittivity, and is half way between at 0.3 Å.", "As the Fermi level rises through the gap, the defect's charge goes from +3 to +2, then +1, then 0, then −1. (+3/+2) lies 2.13 eV above the valence-band top and 3.80 eV below the conduction-band bottom. (+2/+1) lies 2.39 eV above the valence-band top and 3.54 eV below the conduction-band bottom. (+1/0) lies 2.50 eV above the valence-band top and 3.42 eV below the conduction-band bottom. (0/−1) lies 2.87 eV above the valence-band top and 3.06 eV below the conduction-band bottom.", "Counting from the valence-band top, the study from r²SCAN's energies, in HSE06's gap of 4.8 eV, has (+3/+2) at 1.23 eV; (+2/0) at 1.55 eV; (0/−1) at 2.04 eV. That puts (+3/+2) 3.55 eV, (+2/0) 3.23 eV and (0/−1) 2.74 eV below HSE06's conduction-band bottom.", "At a charge of −1, it has 2 Ga at 1.91 Å, 2 La at 2.44 Å and 2 Sr at 2.80 Å, where O had 2 Ga at 1.93 Å, 2 La at 2.58 Å and 2 Sr at 2.67 Å. At a charge of 0, with one unpaired electron and 74% of the atoms' spin on one N, it has 2 Ga at 1.94 Å, 2 La at 2.62 Å and 2 Sr at 2.74 Å, where O had 2 Ga at 1.93 Å, 2 La at 2.58 Å and 2 Sr at 2.67 Å. At a charge of +1, it has 1 O at 1.56 Å, 1 Ga at 1.91 Å and 2 La at 2.50 Å, where O had 2 Ga at 1.93 Å, 2 La at 2.58 Å and 2 Sr at 2.67 Å (of which 2 Sr are now 3.07 Å away and 1 Ga is now 2.19 Å away), and lies 0.6 Å off the site, and one O atom has moved 0.9 Å towards the defect's site. At a charge of +2, with one unpaired electron and 62% of the atoms' spin on one N, it has 1 O at 1.36 Å, 1 Ga at 2.10 Å and 2 La at 2.50 to 2.56 Å, where O had 2 Ga at 1.93 Å, 2 La at 2.58 Å and 2 Sr at 2.67 Å (of which 2 Sr are now 4.31 to 4.37 Å away and 1 Ga is now 3.78 Å away), and lies 2.2 Å off the site. At a charge of +3, it has 2 O at 1.47 Å and 2 La at 2.39 Å, where O had 2 Ga at 1.93 Å, 2 La at 2.58 Å and 2 Sr at 2.67 Å (of which 2 Sr are now 3.56 Å away and 2 Ga are now 2.40 Å away), and lies 1.1 Å off the site, and 2 O atoms have moved 0.7 Å towards the defect's site.", "At a charge of +3, DD-RSH-CAM leaves a force of 0.8 eV/Å, net of any in the perfect cell, on an atom, so that state might gain up to some tenths of an eV by relaxing.", "Much of the conduction-band bottom lies on La, whose 4f levels r²SCAN misplaces, so the defect's levels are less sure than usual.", "No charge more positive than +3 was calculated, though it may reach one, so a level may be missing. At a charge of +2 it has moved so far that it is really an interstitial beside a vacancy. Only the nearest neighbours are listed, so longer bonds may be left out.", "The charge +1 is stable by only 0.05 eV, which is within this method's error, so it may not be stable at all. In our tests on nine oxides of Zn, Cd or main-group metals, DD-RSH-CAM's gap was always wider than the measured one, by 0.7 eV on average. So this gap may be too wide, and levels may lie nearer one edge or both than is given."]}, "run_times": {"this_property": ["Our DFT code, r²SCAN DFPT permittivity and Born charges with their ground state (7 atoms, 100 k-points, further k-points of its own for the field's response): 19 s on 4 vCPUs (AMD EPYC).", "Our DFT code, RPA@r²SCAN dielectric matrix at one q-point with its ground state (7 atoms, 9 k-points, 836 empty bands, 150 eV screening cutoff): 17 s on 4 vCPUs (Intel Xeon).", "Our DFT code, DD-RSH-CAM single point (7 atoms, 75 k-points): 23 s on 16 vCPUs (Intel Xeon).", "Our DFT code, DD-RSH-CAM's screened stand-in single point with band energies (7 atoms, 75 k-points, bands at 4 k-points): 34 s on 16 vCPUs (Intel Xeon).", "Our DFT code, r²SCAN single point (7 atoms, 100 k-points): 5 s on 4 vCPUs (Intel Xeon).", "Our DFT code, HSE06 single point with band energies (7 atoms, 75 k-points, bands at 4 k-points): 23 s on 16 vCPUs (Intel Xeon).", "Our DFT code, r²SCAN single point with band energies (7 atoms, 243 k-points, bands at 4 k-points): 5 s on 4 vCPUs (Intel Xeon).", "Our DFT code, r²SCAN DFPT Γ-point phonons, permittivity and Born charges with their ground state (7 atoms, 100 k-points, further k-points of its own for the field's response): 29 s on 4 vCPUs (AMD EPYC).", "pydefect, finite-size charge corrections, 27 runs: 2 to 3 s each on 4 vCPUs, summing to 64 s.", "Its runs, timed or not, include those on the perfect crystal, and the semilocal search for the defect's structures."]}}